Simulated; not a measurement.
{"material": "ZrGa₂ on Ge(001)", "family": "metallic compounds on silicon and germanium", "design": {"semiconductor": "Ge", "face": "(001)", "contact": "ZrGa2"}, "name": "ZrGa₂ on Ge(001)", "semiconductor": "Ge", "semiconductor_face": "(001)", "contact": "ZrGa2", "contact_structure": "relaxed from COD 1522709", "contact_space_group": "Cmmm", "spin": "none, so any magnetic order is left out", "terminating_element": null, "segregated_element": null, "method": "Periodic cells of alternating semiconductor and contact, each with two interfaces and its own orientation of the contact, which takes the strain. The learned potential PET-MAD chose each cell's endings and arrangement. Our DFT code then relaxed all but the semiconductor's middle in r²SCAN (PAW, 480 eV). A barrier joins r²SCAN's Fermi level to the bulk's HSE06 band edges through the electrostatic potential in that middle, with spin–orbit coupling in the valence edge. It and the interface energy are means of the cell's two interfaces. The interface energy is against the bulk semiconductor and the strained contact, whose strain energy is the learned potential's, at the chemical potentials given, which are in the middle of any range that is left free, and against the pure element for any added atoms. That with no reservoir has each cell at the potentials that favour it least, of those that the two crystals allow. A relaxation has settled once its forces are under 0.12 eV/Å and the next step promises under 0.03 eV, or once they are under 0.35 eV/Å and two steps have gained under 0.03 eV.", "check_against_measurements": {"summary": "This method failed its comparison with measurements on such contacts. Against published barriers of 12 compound contacts on Si and Ge, half of them sputtered nitrides and most with one reading, it was 0.30 eV off (root mean square). The difference between two contacts was 0.36 eV off, which is worse than the 0.26 eV of predicting none, and had the right sign in only 7 of 18 pairs that differ by 0.2 eV or more. Three of the nitrides, including the worst miss, had an amorphous layer at the interface, which the calculation lacks, but it fails without them too. SiGe and interface energies are unchecked. So these values are this method's, and aren't known to be a real contact's.", "properties": {}}, "known_limit": "In the comparison with measurements, six of the seven contacts on Ge whose electron barriers were calculated under 0.35 eV measure 0.49 to 0.60 eV. So a low calculated electron barrier on Ge, or a high one for holes, is probably not a real contact's.", "notes": ["every interface is clean and at 0 K; the search lets the outer 3 to 4 Å of each crystal mix, which for a reactive metal can take up most or all of the contact, as that may be only 11 Å thick", "the search is short and can miss the lowest arrangement, and the barriers have no image lowering or band bending", "the k-mesh is shifted to leave out the zone's centre, so states at a band's very edge aren't sampled; a negative barrier means that the Fermi level lies in the band, and its size is rough", "VASP supplied the band edges' small steps from the k-mesh to the true extrema, and the spin–orbit shift"], "caution": "Some of these results are doubtful; see the notes after them.", "electron_barrier_eV": 0.47, "hole_barrier_eV": 0.18, "hse06_band_gap_eV": 0.65, "interface_energy_J_per_m2": 0.64, "interface_energy_with_no_reservoir_J_per_m2": 1.36, "values_are": "means over the cells", "cells_without_a_result": 0, "barrier_standard_error_eV": 0.26, "barrier_standard_error_is": "from the difference between a cell's two interfaces", "chemical_potentials_against_the_elements_eV": {"Ge": 0.0, "Zr": -0.93, "Ga": -0.46}, "cells": [{"contact_face": "(010)", "contact_strains_percent": [0.7, -2.8], "area_angstrom2": 64.4, "formula": "Ga40Ge62Zr26", "electron_barrier_eV": 0.49, "hole_barrier_eV": 0.16, "interface_energy_J_per_m2": 0.61, "rough_electron_barriers_at_the_semiconductors_upper_and_lower_faces_from_the_field_in_its_middle_eV": [0.09, 0.9], "depth_of_the_deepest_atom_whose_bonding_differs_from_the_bulks_angstrom": 4.2, "k_mesh": [4, 4, 1], "largest_force_eV_per_angstrom": 0.076, "relaxation_settled": true, "thickest_mixed_layer_angstrom": 2.3, "contact_atoms": 66, "contact_atoms_over_3.6_angstrom_from_the_semiconductors": 40, "structure_from_the_learned_potential": {"lattice_angstrom": [[8.027, 0.0, 0.0], [0.0, 8.027, 0.0], [-4.03, -2.025, 40.052]], "species": ["Ga", "Ga", "Ga", "Ga", "Ga", "Ga", "Ga", "Ga", "Ge", "Zr", "Zr", "Zr", "Zr", "Ge", "Ge", "Ge", "Ge", "Ge", "Ge", "Ge", "Ge", "Ge", "Ge", "Ge", "Ge", "Ge", "Ge", "Ge", "Ge", "Ge", "Ge", "Ge", "Ge", "Ge", "Ge", "Ge", "Ge", "Ge", "Ge", "Ge", "Ge", "Ge", "Ge", "Ge", "Ge", "Ge", "Ge", "Ge", "Ge", "Ge", "Ge", "Ge", "Ge", "Ge", "Ge", "Ge", "Ge", "Ge", "Ge", "Ge", "Ge", "Ge", "Ge", "Ge", "Ge", "Ge", "Zr", "Zr", "Ge", "Ge", "Ge", "Ge", "Ge", "Ge", "Ge", "Ge", "Zr", "Zr", "Zr", "Zr", "Ga", "Ga", "Ga", "Ga", "Ga", "Ga", "Ga", "Ga", "Zr", "Zr", "Zr", "Zr", "Ga", "Ga", "Ga", "Ga", "Ga", "Ga", "Ga", "Ga", "Zr", "Zr", "Zr", "Zr", "Ga", "Ga", "Ga", "Ga", "Ga", "Ga", "Ga", "Ga", "Zr", "Zr", "Zr", "Zr", "Ga", "Ga", "Ga", "Ga", "Ga", "Ga", "Ga", "Ga", "Zr", "Zr", "Zr", "Zr"], "cartesian_positions_angstrom": [[1.933, 6.03, -13.461], [6.11, 6.029, -13.462], [8.032, 3.984, -13.468], [8.032, 0.051, -13.468], [6.018, 2.017, -13.458], [2.021, 2.017, -13.459], [4.019, 0.038, -13.434], [4.019, 3.997, -13.434], [4.018, 6.033, -11.469], [1.968, 0.027, -11.412], [1.968, 4.008, -11.412], [6.073, 0.024, -11.412], [6.072, 4.011, -11.412], [8.034, 6.032, -11.288], [8.033, 2.018, -11.215], [4.021, 2.02, -11.253], [2.714, 6.024, -9.245], [5.324, 6.027, -9.247], [2.013, 3.674, -8.585], [2.014, 0.349, -8.586], [6.022, 3.676, -8.585], [6.022, 0.354, -8.586], [8.03, 0.036, -7.149], [8.03, 3.986, -7.148], [4.017, 3.9, -7.106], [4.017, 0.122, -7.107], [4.015, 6.024, -5.734], [4.014, 2.011, -5.596], [0.002, 6.024, -5.72], [0.002, 2.01, -5.677], [6.02, 2.007, -4.257], [6.02, 6.02, -4.257], [2.007, 2.007, -4.257], [2.007, 6.02, -4.257], [6.02, 4.013, -2.838], [6.02, 8.027, -2.838], [2.007, 4.013, -2.838], [2.007, 8.027, -2.838], [0.0, 0.0, -1.419], [0.0, 4.013, -1.419], [4.013, 0.0, -1.419], [4.013, 4.013, -1.419], [0.0, 2.007, 0.0], [0.0, 6.02, 0.0], [4.013, 2.007, 0.0], [4.013, 6.02, 0.0], [2.007, 6.02, 1.419], [2.007, 2.007, 1.419], [6.02, 6.02, 1.419], [6.02, 2.007, 1.419], [2.007, 8.027, 2.838], [2.007, 4.013, 2.838], [6.02, 8.027, 2.838], [6.02, 4.013, 2.838], [4.013, 4.013, 4.257], [4.013, 0.0, 4.257], [8.027, 4.013, 4.257], [8.027, 0.0, 4.257], [4.012, 6.013, 5.686], [4.013, 2.009, 5.686], [8.022, 6.023, 5.688], [8.023, 2.003, 5.688], [6.097, 2.042, 7.156], [1.924, 5.995, 7.151], [6.095, 6.008, 7.156], [1.925, 2.032, 7.15], [4.0, 5.898, 8.87], [4.003, 2.116, 8.87], [1.92, 8.022, 8.85], [6.075, 8.034, 8.855], [6.178, 4.024, 8.918], [1.828, 4.006, 8.927], [8.014, 8.013, 10.602], [8.012, 3.998, 10.785], [3.998, 8.013, 10.865], [3.999, 4.0, 11.063], [1.916, 6.026, 11.44], [1.92, 1.97, 11.44], [6.072, 6.028, 11.442], [6.071, 1.971, 11.441], [1.997, 4.0, 13.401], [1.992, 8.013, 13.417], [5.996, 4.0, 13.402], [6.002, 8.014, 13.419], [3.996, 6.026, 13.412], [3.996, 1.983, 13.413], [8.009, 1.994, 13.434], [8.009, 6.018, 13.435], [6.004, 2.002, 15.361], [6.003, 5.998, 15.361], [1.99, 2.002, 15.36], [1.99, 5.998, 15.361], [3.997, 8.014, 15.739], [3.997, 4.001, 15.737], [8.011, 8.014, 15.78], [8.011, 4.001, 15.788], [6.006, 8.014, 17.636], [6.005, 4.001, 17.641], [1.992, 8.014, 17.636], [1.993, 4.001, 17.641], [3.998, 1.992, 18.021], [3.998, 6.01, 18.021], [8.012, 1.994, 18.036], [8.012, 6.008, 18.036], [1.996, 2.003, 19.975], [1.995, 6.015, 19.975], [6.004, 2.002, 19.975], [6.004, 6.016, 19.975], [4.001, 8.016, 19.969], [4.002, 4.003, 19.966], [8.015, 8.016, 19.969], [8.015, 4.003, 19.978], [4.0, 1.995, 21.915], [4.0, 6.011, 21.915], [8.013, 1.986, 21.913], [8.013, 6.02, 21.913], [2.0, 8.017, 22.36], [1.992, 4.004, 22.338], [6.0, 8.017, 22.36], [6.008, 4.004, 22.338], [4.002, 8.017, 24.177], [4.001, 4.004, 24.157], [8.014, 8.017, 24.158], [8.015, 4.004, 24.143], [1.977, 2.008, 24.658], [1.977, 5.999, 24.658], [6.023, 2.009, 24.658], [6.024, 5.998, 24.658]]}, "structure_relaxed_in_r2scan": {"lattice_angstrom": [[8.027, 0.0, 0.0], [0.0, 8.027, 0.0], [-4.03, -2.016, 39.993]], "species": ["Ga", "Ga", "Ga", "Ga", "Ga", "Ga", "Ga", "Ga", "Ge", "Zr", "Zr", "Zr", "Zr", "Ge", "Ge", "Ge", "Ge", "Ge", "Ge", "Ge", "Ge", "Ge", "Ge", "Ge", "Ge", "Ge", "Ge", "Ge", "Ge", "Ge", "Ge", "Ge", "Ge", "Ge", "Ge", "Ge", "Ge", "Ge", "Ge", "Ge", "Ge", "Ge", "Ge", "Ge", "Ge", "Ge", "Ge", "Ge", "Ge", "Ge", "Ge", "Ge", "Ge", "Ge", "Ge", "Ge", "Ge", "Ge", "Ge", "Ge", "Ge", "Ge", "Ge", "Ge", "Ge", "Ge", "Zr", "Zr", "Ge", "Ge", "Ge", "Ge", "Ge", "Ge", "Ge", "Ge", "Zr", "Zr", "Zr", "Zr", "Ga", "Ga", "Ga", "Ga", "Ga", "Ga", "Ga", "Ga", "Zr", "Zr", "Zr", "Zr", "Ga", "Ga", "Ga", "Ga", "Ga", "Ga", "Ga", "Ga", "Zr", "Zr", "Zr", "Zr", "Ga", "Ga", "Ga", "Ga", "Ga", "Ga", "Ga", "Ga", "Zr", "Zr", "Zr", "Zr", "Ga", "Ga", "Ga", "Ga", "Ga", "Ga", "Ga", "Ga", "Zr", "Zr", "Zr", "Zr"], "cartesian_positions_angstrom": [[1.942, 6.021, -13.508], [6.089, 6.021, -13.508], [8.029, 3.98, -13.474], [8.029, 0.036, -13.474], [6.036, 2.008, -13.49], [1.995, 2.008, -13.491], [4.015, 0.033, -13.48], [4.015, 3.983, -13.48], [4.015, 6.021, -11.352], [1.99, 0.006, -11.44], [1.99, 4.008, -11.44], [6.041, 0.007, -11.44], [6.041, 4.009, -11.44], [8.029, 6.021, -11.232], [8.029, 2.007, -11.113], [4.016, 2.007, -11.166], [2.648, 6.02, -9.148], [5.38, 6.021, -9.146], [2.007, 3.6, -8.609], [2.007, 0.412, -8.608], [6.02, 3.6, -8.608], [6.02, 0.414, -8.608], [8.027, 0.032, -7.153], [8.027, 3.981, -7.154], [4.014, 3.926, -7.119], [4.014, 0.088, -7.118], [4.013, 6.02, -5.722], [4.013, 2.007, -5.613], [-0.0, 6.02, -5.725], [-0.0, 2.007, -5.676], [6.02, 2.007, -4.257], [6.02, 6.02, -4.257], [2.007, 2.007, -4.257], [2.007, 6.02, -4.257], [6.02, 4.013, -2.838], [6.02, 8.027, -2.838], [2.007, 4.013, -2.838], [2.007, 8.027, -2.838], [0.0, 0.0, -1.419], [0.0, 4.013, -1.419], [4.013, 0.0, -1.419], [4.013, 4.013, -1.419], [0.0, 2.007, 0.0], [0.0, 6.02, 0.0], [4.013, 2.007, 0.0], [4.013, 6.02, 0.0], [2.007, 6.02, 1.419], [2.007, 2.007, 1.419], [6.02, 6.02, 1.419], [6.02, 2.007, 1.419], [2.007, 8.027, 2.838], [2.007, 4.013, 2.838], [6.02, 8.027, 2.838], [6.02, 4.013, 2.838], [4.013, 4.013, 4.257], [4.013, 0.0, 4.257], [8.027, 4.013, 4.257], [8.027, 0.0, 4.257], [4.012, 6.023, 5.686], [4.014, 2.003, 5.686], [8.024, 6.018, 5.677], [8.025, 2.008, 5.677], [6.079, 2.022, 7.136], [1.945, 6.006, 7.131], [6.078, 5.996, 7.134], [1.945, 2.014, 7.13], [4.005, 5.982, 8.853], [4.004, 2.032, 8.853], [1.985, 8.021, 9.015], [6.027, 8.02, 8.997], [5.986, 4.007, 9.163], [2.023, 4.008, 9.169], [8.01, 8.019, 10.808], [8.011, 4.005, 11.006], [3.998, 8.02, 11.01], [3.998, 4.005, 11.122], [1.942, 6.022, 11.521], [1.942, 1.99, 11.521], [6.052, 6.022, 11.522], [6.052, 1.99, 11.522], [1.96, 4.006, 13.498], [1.972, 8.019, 13.492], [6.035, 4.006, 13.498], [6.024, 8.019, 13.492], [3.997, 6.02, 13.49], [3.997, 1.991, 13.49], [8.011, 1.974, 13.524], [8.011, 6.038, 13.523], [5.996, 2.003, 15.442], [5.996, 6.008, 15.442], [2.001, 2.003, 15.442], [2.001, 6.008, 15.442], [3.999, 8.019, 15.789], [3.998, 4.005, 15.782], [8.012, 8.019, 15.807], [8.012, 4.005, 15.804], [6.009, 8.018, 17.693], [6.01, 4.005, 17.699], [1.989, 8.019, 17.694], [1.988, 4.005, 17.699], [3.999, 1.993, 18.034], [3.999, 6.018, 18.035], [8.012, 1.993, 18.054], [8.012, 6.018, 18.054], [1.994, 1.997, 19.991], [1.993, 6.014, 19.991], [6.005, 1.996, 19.991], [6.005, 6.014, 19.991], [3.999, 8.019, 19.979], [4.0, 4.005, 19.971], [8.012, 8.019, 19.994], [8.013, 4.005, 19.989], [3.999, 1.998, 21.914], [3.999, 6.012, 21.914], [8.012, 1.992, 21.926], [8.013, 6.018, 21.926], [1.991, 8.018, 22.31], [1.984, 4.005, 22.308], [6.007, 8.018, 22.31], [6.014, 4.005, 22.309], [3.999, 8.018, 24.166], [3.999, 4.005, 24.141], [8.012, 8.018, 24.192], [8.013, 4.005, 24.176], [1.995, 2.002, 24.594], [1.995, 6.008, 24.594], [6.004, 2.003, 24.594], [6.004, 6.007, 24.594]]}}, {"contact_face": "(010)", "contact_strains_percent": [0.7, -2.8], "area_angstrom2": 80.5, "formula": "Ga48Ge76Zr32", "electron_barrier_eV": 0.45, "hole_barrier_eV": 0.21, "interface_energy_J_per_m2": 0.67, "rough_electron_barriers_at_the_semiconductors_upper_and_lower_faces_from_the_field_in_its_middle_eV": [0.77, 0.12], "k_mesh": [4, 4, 1], "largest_force_eV_per_angstrom": 0.037, "relaxation_settled": true, "thickest_mixed_layer_angstrom": 0.7, "contact_atoms": 80, "contact_atoms_over_3.6_angstrom_from_the_semiconductors": 54, "structure_from_the_learned_potential": {"lattice_angstrom": [[4.013, 8.027, 0.0], [-8.027, 4.013, 0.0], [1.253, -0.896, 39.372]], "species": ["Zr", "Zr", "Zr", "Zr", "Zr", "Ga", "Ga", "Ga", "Ga", "Ga", "Ga", "Ga", "Ga", "Ga", "Ga", "Zr", "Zr", "Zr", "Zr", "Zr", "Ge", "Ge", "Ge", "Zr", "Ge", "Ge", "Zr", "Ge", "Ge", "Ge", "Ge", "Ge", "Ge", "Ge", "Ge", "Ge", "Ge", "Ge", "Ge", "Ge", "Ge", "Ge", "Ge", "Ge", "Ge", "Ge", "Ge", "Ge", "Ge", "Ge", "Ge", "Ge", "Ge", "Ge", "Ge", "Ge", "Ge", "Ge", "Ge", "Ge", "Ge", "Ge", "Ge", "Ge", "Ge", "Ge", "Ge", "Ge", "Ge", "Ge", "Ge", "Ge", "Ge", "Ge", "Ge", "Ge", "Ge", "Ge", "Ge", "Ge", "Ge", "Ge", "Ge", "Ge", "Ge", "Ge", "Ge", "Ge", "Ge", "Ge", "Ge", "Ge", "Ge", "Ge", "Ge", "Ge", "Zr", "Zr", "Zr", "Zr", "Zr", "Ge", "Ge", "Ga", "Ga", "Ga", "Ga", "Ga", "Ga", "Ga", "Ga", "Zr", "Zr", "Zr", "Zr", "Zr", "Ga", "Ga", "Ga", "Ga", "Ga", "Ga", "Ga", "Ga", "Ga", "Ga", "Zr", "Zr", "Zr", "Zr", "Zr", "Ga", "Ga", "Ga", "Ga", "Ga", "Ga", "Ga", "Ga", "Ga", "Ga", "Zr", "Zr", "Zr", "Zr", "Zr", "Ga", "Ga", "Ga", "Ga", "Ga", "Ga", "Ga", "Ga", "Ga", "Ga"], "cartesian_positions_angstrom": [[2.187, 4.534, -15.485], [-3.359, 5.25, -15.464], [-0.147, 7.722, -15.454], [-1.031, 2.124, -15.435], [-2.513, 10.881, -15.426], [-6.259, 5.687, -15.119], [2.695, 7.287, -15.047], [-2.958, 8.132, -15.064], [-0.562, 4.906, -14.971], [-3.797, 2.503, -14.932], [-4.646, 6.961, -13.571], [1.072, 6.137, -13.268], [-7.778, 4.369, -13.294], [-2.187, 3.772, -13.178], [-1.332, 9.304, -13.104], [1.589, 8.948, -12.847], [-1.802, 6.546, -12.777], [-5.074, 4.359, -12.745], [0.563, 3.101, -12.597], [-4.159, 9.618, -12.492], [-3.942, 2.613, -11.131], [-4.193, 7.076, -11.171], [0.156, 5.246, -11.034], [-0.006, 0.088, -10.53], [-1.6, 2.244, -10.352], [-2.207, 9.926, -10.291], [0.074, 7.972, -10.383], [-6.188, 6.15, -10.111], [-2.136, 6.09, -10.03], [2.323, 5.898, -9.997], [-6.011, 3.998, -8.643], [-1.985, 4.038, -8.676], [2.066, 8.117, -8.515], [-2.03, 8.061, -8.506], [2.03, 3.984, -8.465], [-3.99, 3.986, -7.215], [-0.024, 4.049, -7.137], [0.012, 8.037, -7.088], [-7.969, 4.046, -7.079], [-4.012, 7.994, -7.052], [0.002, 10.062, -5.698], [-4.004, 5.961, -5.692], [-4.012, 10.03, -5.679], [-0.006, 2.058, -5.683], [0.002, 6.016, -5.68], [2.007, 6.02, -4.257], [-2.007, 2.007, -4.257], [-2.007, 6.02, -4.257], [-2.007, 10.033, -4.257], [-6.02, 6.02, -4.257], [2.007, 8.027, -2.838], [-2.007, 4.013, -2.838], [-2.007, 8.027, -2.838], [-6.02, 4.013, -2.838], [-6.02, 8.027, -2.838], [-4.013, 8.027, -1.419], [0.0, 0.0, -1.419], [0.0, 4.013, -1.419], [0.0, 8.027, -1.419], [-4.013, 4.013, -1.419], [-4.013, 10.033, 0.0], [0.0, 2.007, 0.0], [0.0, 6.02, 0.0], [0.0, 10.033, 0.0], [-4.013, 6.02, 0.0], [-2.007, 6.02, 1.419], [-2.007, 10.033, 1.419], [-6.02, 6.02, 1.419], [2.007, 6.02, 1.419], [-2.007, 2.007, 1.419], [-2.007, 8.027, 2.838], [-6.02, 4.013, 2.838], [-6.02, 8.027, 2.838], [2.007, 8.027, 2.838], [-2.007, 4.013, 2.838], [0.0, 4.013, 4.257], [0.0, 8.027, 4.257], [-4.013, 4.013, 4.257], [-4.013, 8.027, 4.257], [0.0, 0.0, 4.257], [0.027, 6.05, 5.736], [-0.074, 10.004, 5.721], [-3.983, 6.018, 5.636], [-3.982, 10.022, 5.716], [0.01, 2.016, 5.636], [-2.019, 1.94, 7.023], [-5.985, 5.979, 7.027], [-2.037, 6.052, 7.127], [2.07, 6.064, 7.174], [-2.048, 9.976, 7.313], [-2.388, 3.952, 8.331], [-5.788, 7.997, 8.45], [-6.614, 4.068, 8.528], [2.566, 8.115, 8.576], [-2.507, 7.891, 8.787], [-0.071, 3.444, 9.206], [-1.402, 10.082, 10.521], [1.156, 6.77, 10.667], [0.183, 1.116, 10.762], [-4.468, 7.578, 10.813], [-2.156, 4.338, 10.953], [-2.648, 1.566, 11.128], [-4.932, 4.822, 11.129], [-1.661, 7.201, 11.194], [-4.145, 10.34, 11.202], [0.689, 3.998, 11.5], [-0.135, 8.445, 12.893], [-6.583, 3.548, 12.949], [2.349, 5.204, 13.069], [-3.332, 5.996, 13.136], [-0.954, 2.8, 13.176], [2.621, 8.023, 13.428], [-6.137, 6.329, 13.453], [-3.801, 3.174, 13.474], [-2.863, 8.778, 13.454], [-0.509, 5.689, 13.481], [-1.342, 10.02, 15.42], [0.259, 1.179, 15.397], [-2.127, 4.396, 15.4], [-4.556, 7.621, 15.39], [1.092, 6.806, 15.419], [-4.127, 10.426, 15.374], [-2.537, 1.593, 15.428], [-4.936, 4.806, 15.438], [0.68, 3.993, 15.381], [-1.734, 7.207, 15.461], [-2.956, 8.83, 17.349], [2.692, 7.999, 17.348], [-3.739, 3.192, 17.356], [-6.159, 6.415, 17.347], [-0.507, 5.582, 17.354], [-6.543, 3.598, 17.773], [-0.936, 2.785, 17.756], [-3.336, 6.011, 17.744], [2.285, 5.2, 17.777], [-0.132, 8.413, 17.771], [-4.148, 10.412, 19.628], [-2.528, 1.6, 19.626], [-4.94, 4.802, 19.622], [0.676, 3.994, 19.631], [-1.729, 7.22, 19.61], [-1.34, 10.025, 20.042], [0.295, 1.171, 20.025], [-2.146, 4.431, 20.018], [-4.524, 7.596, 20.04], [1.069, 6.815, 20.021], [-3.739, 3.212, 21.958], [-6.164, 6.405, 21.973], [-0.527, 5.616, 21.978], [-2.924, 8.828, 21.991], [2.689, 8.02, 21.956], [-6.544, 3.598, 22.011], [-0.929, 2.8, 21.918], [-3.32, 6.021, 22.001], [2.27, 5.21, 21.939], [-0.095, 8.432, 21.956]]}, "structure_relaxed_in_r2scan": {"lattice_angstrom": [[4.013, 8.027, 0.0], [-8.027, 4.013, 0.0], [1.16, -0.884, 39.306]], "species": ["Zr", "Zr", "Zr", "Zr", "Zr", "Ga", "Ga", "Ga", "Ga", "Ga", "Ga", "Ga", "Ga", "Ga", "Ga", "Zr", "Zr", "Zr", "Zr", "Zr", "Ge", "Ge", "Ge", "Zr", "Ge", "Ge", "Zr", "Ge", "Ge", "Ge", "Ge", "Ge", "Ge", "Ge", "Ge", "Ge", "Ge", "Ge", "Ge", "Ge", "Ge", "Ge", "Ge", "Ge", "Ge", "Ge", "Ge", "Ge", "Ge", "Ge", "Ge", "Ge", "Ge", "Ge", "Ge", "Ge", "Ge", "Ge", "Ge", "Ge", "Ge", "Ge", "Ge", "Ge", "Ge", "Ge", "Ge", "Ge", "Ge", "Ge", "Ge", "Ge", "Ge", "Ge", "Ge", "Ge", "Ge", "Ge", "Ge", "Ge", "Ge", "Ge", "Ge", "Ge", "Ge", "Ge", "Ge", "Ge", "Ge", "Ge", "Ge", "Ge", "Ge", "Ge", "Ge", "Ge", "Zr", "Zr", "Zr", "Zr", "Zr", "Ge", "Ge", "Ga", "Ga", "Ga", "Ga", "Ga", "Ga", "Ga", "Ga", "Zr", "Zr", "Zr", "Zr", "Zr", "Ga", "Ga", "Ga", "Ga", "Ga", "Ga", "Ga", "Ga", "Ga", "Ga", "Zr", "Zr", "Zr", "Zr", "Zr", "Ga", "Ga", "Ga", "Ga", "Ga", "Ga", "Ga", "Ga", "Ga", "Ga", "Zr", "Zr", "Zr", "Zr", "Zr", "Ga", "Ga", "Ga", "Ga", "Ga", "Ga", "Ga", "Ga", "Ga", "Ga"], "cartesian_positions_angstrom": [[2.262, 4.52, -15.442], [-3.295, 5.292, -15.445], [-0.098, 7.711, -15.416], [-0.924, 2.091, -15.406], [-2.489, 10.895, -15.399], [-6.17, 5.685, -15.093], [2.725, 7.27, -14.981], [-2.897, 8.143, -15.022], [-0.498, 4.898, -14.962], [-3.729, 2.501, -14.956], [-4.573, 6.959, -13.505], [1.106, 6.14, -13.21], [-7.698, 4.36, -13.253], [-2.109, 3.761, -13.223], [-1.266, 9.297, -13.111], [1.639, 8.987, -12.802], [-1.749, 6.545, -12.771], [-4.945, 4.317, -12.78], [0.632, 3.041, -12.531], [-4.114, 9.616, -12.409], [-3.978, 2.609, -11.072], [-4.175, 7.064, -11.117], [0.106, 5.178, -11.036], [-0.036, 0.053, -10.541], [-1.664, 2.143, -10.226], [-2.198, 9.887, -10.178], [0.098, 7.934, -10.43], [-6.201, 6.139, -10.032], [-2.165, 6.038, -9.995], [2.256, 5.906, -10.011], [-5.994, 3.965, -8.612], [-2.012, 4.003, -8.619], [2.055, 8.101, -8.451], [-2.051, 8.003, -8.472], [2.011, 4.011, -8.442], [-4.004, 3.989, -7.161], [-0.031, 4.046, -7.113], [-0.016, 8.03, -7.069], [-7.956, 4.03, -7.07], [-4.038, 7.998, -7.032], [-0.002, 10.053, -5.684], [-4.008, 5.975, -5.677], [-4.01, 10.031, -5.668], [-0.007, 2.044, -5.68], [-0.005, 6.012, -5.668], [2.007, 6.02, -4.257], [-2.007, 2.007, -4.257], [-2.007, 6.02, -4.257], [-2.007, 10.033, -4.257], [-6.02, 6.02, -4.257], [2.007, 8.027, -2.838], [-2.007, 4.013, -2.838], [-2.007, 8.027, -2.838], [-6.02, 4.013, -2.838], [-6.02, 8.027, -2.838], [-4.013, 8.027, -1.419], [0.0, 0.0, -1.419], [0.0, 4.013, -1.419], [0.0, 8.027, -1.419], [-4.013, 4.013, -1.419], [-4.013, 10.033, 0.0], [0.0, 2.007, 0.0], [0.0, 6.02, 0.0], [0.0, 10.033, 0.0], [-4.013, 6.02, 0.0], [-2.007, 6.02, 1.419], [-2.007, 10.033, 1.419], [-6.02, 6.02, 1.419], [2.007, 6.02, 1.419], [-2.007, 2.007, 1.419], [-2.007, 8.027, 2.838], [-6.02, 4.013, 2.838], [-6.02, 8.027, 2.838], [2.007, 8.027, 2.838], [-2.007, 4.013, 2.838], [0.0, 4.013, 4.257], [0.0, 8.027, 4.257], [-4.013, 4.013, 4.257], [-4.013, 8.027, 4.257], [0.0, 0.0, 4.257], [0.012, 6.053, 5.713], [-0.054, 10.012, 5.715], [-3.99, 6.014, 5.64], [-3.967, 10.016, 5.7], [-0.004, 2.015, 5.63], [-2.008, 1.927, 7.033], [-6.011, 5.978, 7.016], [-2.03, 6.082, 7.128], [2.065, 6.065, 7.112], [-2.029, 10.021, 7.31], [-2.285, 3.968, 8.334], [-5.794, 8.018, 8.402], [-6.74, 4.088, 8.502], [2.618, 8.063, 8.534], [-2.421, 7.897, 8.842], [-0.017, 3.416, 9.254], [-1.461, 10.09, 10.542], [1.116, 6.806, 10.699], [0.154, 1.141, 10.794], [-4.526, 7.615, 10.781], [-2.178, 4.337, 10.977], [-2.675, 1.588, 11.213], [-4.975, 4.85, 11.245], [-1.696, 7.195, 11.251], [-4.182, 10.36, 11.235], [0.64, 4.029, 11.531], [-0.171, 8.45, 12.998], [-6.602, 3.573, 12.997], [2.288, 5.217, 13.04], [-3.368, 6.028, 13.134], [-0.973, 2.797, 13.197], [2.615, 8.025, 13.478], [-6.169, 6.362, 13.513], [-3.816, 3.205, 13.502], [-2.925, 8.816, 13.465], [-0.546, 5.676, 13.524], [-1.365, 10.036, 15.432], [0.237, 1.186, 15.438], [-2.167, 4.413, 15.444], [-4.572, 7.618, 15.432], [1.053, 6.829, 15.444], [-4.177, 10.425, 15.422], [-2.567, 1.605, 15.446], [-4.971, 4.804, 15.473], [0.639, 3.999, 15.44], [-1.768, 7.236, 15.464], [-2.971, 8.838, 17.367], [2.655, 8.02, 17.387], [-3.77, 3.202, 17.387], [-6.177, 6.419, 17.384], [-0.549, 5.619, 17.377], [-6.568, 3.608, 17.774], [-0.958, 2.81, 17.734], [-3.37, 6.023, 17.759], [2.253, 5.219, 17.767], [-0.158, 8.427, 17.769], [-4.171, 10.427, 19.625], [-2.562, 1.612, 19.628], [-4.961, 4.815, 19.626], [0.651, 4.013, 19.617], [-1.757, 7.231, 19.61], [-1.364, 10.03, 20.018], [0.254, 1.195, 19.99], [-2.16, 4.428, 19.986], [-4.56, 7.627, 20.016], [1.05, 6.829, 20.005], [-3.764, 3.22, 21.94], [-6.193, 6.415, 21.945], [-0.538, 5.607, 21.944], [-2.95, 8.835, 21.965], [2.654, 8.04, 21.947], [-6.584, 3.601, 21.956], [-0.961, 2.795, 21.908], [-3.357, 6.023, 21.941], [2.254, 5.231, 21.93], [-0.14, 8.435, 21.943]]}}], "notes_on_the_results": {"notes": ["at electron barriers under 0.28 eV the Fermi level is inside r²SCAN's own conduction band, whose electrons may hold the barrier up", "at hole barriers under 0.02 eV the Fermi level is inside r²SCAN's own valence band, whose holes may hold the barrier up", "in 1 of its 2 cells the two crystals have mixed, so the interface isn't abrupt: the barrier there is that of the mixed layer found, and not of the contact's own crystal and face, and the interface energy includes the heat of that reaction, as far as this thin cell and short search let it go", "the search could add or remove atoms at the chemical potentials given, as if from a reservoir, and the interface energy includes what that gained; had the two crystals been their only source, with pure elements left over, the same cells would give 1.36 J/m², or less if those elements reacted in turn"]}, "run_times": ["structure search with the learned potential PET-MAD, 2 runs (128 to 156 atoms): 579 to 657 s each on 16 vCPUs (AMD EPYC, Intel Xeon).", "r²SCAN relaxation in our DFT code, 2 runs (128 to 156 atoms): 267 to 356 s each on 16 vCPUs (AMD EPYC).", "r²SCAN single point in our DFT code (128 atoms): 862 s on 16 vCPUs (AMD EPYC).", "r²SCAN single point in our DFT code (156 atoms): 163 s on 60 vCPUs (AMD EPYC)."]}